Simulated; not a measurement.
{"formula": "Fe2V2O7", "space_group": "C2/m", "property": "effective masses", "method": {"name": "r²SCAN+U without spin–orbit coupling or phonons, as the bare bands' conductivity masses, averaged over each edge's carriers at 300 K", "program": "The DFT code and BoltzTraP2 26.3.1"}, "notes": ["A carrier's mass is the harmonic mean over directions.", "The distance to the next band is the least at one k-point, among the states within 0.1 eV of the edge.", "The moments are held in their order, which a real crystal may have lost at 300 K. Another order, even of nearly the same energy, can halve or double a heavy mass.", "Values are capped at 50 mₑ. A heavier mass is only rough, and the interpolation's noise can make it far too light.", "These masses can depend strongly on the U, and with the same U two codes differed by a quarter in one of our tests. Real carriers in such a crystal may hop as small polarons, which are left out.", "The remaining notes are on the crystal's structure and ground state.", "In our tests on oxides, the gap in r²SCAN with a U missed measured ones by 0.5 eV on average, and was about as often too wide as too narrow.", "r²SCAN+U can choose the wrong magnetic order, or give one to a crystal that really has none."], "caution": "Some of these results are doubtful; see the notes after them.", "values": {"electron_mass_mₑ": 4.4, "electron_masses_by_direction_mₑ": {"at 8° from [10−1]": 2.5, "along b": 6.6, "at 7° from [101]": 7.3}, "electron_density_of_states_mass_mₑ": 6.8, "effective_density_of_conduction_states_at_300_K_per_cm3": 4.4e+20, "distance_to_the_next_conduction_band_of_its_spin_eV": 0.01, "hole_mass_mₑ": 7.6, "hole_masses_by_direction_mₑ": {"along b": 4.3, "along a": 6.2, "normal to the ab plane": "over 50"}, "hole_density_of_states_mass_mₑ": 7.5, "effective_density_of_valence_states_at_300_K_per_cm3": 5.2e+20, "distance_to_the_next_valence_band_of_its_spin_eV": 0.29}, "structure": {"cell": {"a": 6.413, "b": 8.747, "c": 4.919, "beta": 101.21}, "sites": [["Fe", "4g", 0, 0.3106, 0], ["V", "4i", 0.2467, 0, 0.398], ["O", "2c", 0, 0, 0.5], ["O", "4i", 0.4161, 0, 0.7201], ["O", "8j", 0.2367, 0.1638, 0.2061]], "relaxed_in": "r²SCAN+U (U = 2.5 eV on Fe and 1 eV on V)", "starting_structure": "a calculated one from the Open Quantum Materials Database"}, "ground_state": {"method": "r²SCAN+U", "program": "dft", "energy_above_hull_meV_per_atom": 33, "magnetic_order": "antiferromagnetic"}, "notes_on_the_results": {"notes": ["Holes: 4.34 mₑ along b, 6.22 along a and 240 normal to the ab plane, with a harmonic mean of 7.58. Their density-of-states mass, with all bands and valleys, is 7.52 mₑ. At the edge's own wavevector, the next band of its spin lies 0.48 eV lower. Among the states within 0.1 eV of the edge, that vertical distance falls to about 0.29 eV.", "The magnetic cell is twice as large as the crystal's primitive cell. That folds the bands, so the next band can be the same one, brought from another wavevector.", "The remaining notes are on the crystal's structure and ground state.", "The crystal's relaxation began in space group P1 with 11 atoms in the primitive cell, and ended within 0.03 Å of the higher symmetry of space group C2/m."], "on_the_method": {"known_error": "We have no test on magnets or on bands as narrow as its electrons' and holes', whose masses depend strongly on the functional and the U, and whose real carriers often hop as small polarons."}}, "run_times": {"this_property": ["r²SCAN+U single point with band energies, 6 runs (22 atoms, 144 k-points, spin-polarised): from 33 s (bands at 1 k-point) to 2.2 min (bands at 320 k-points) on 16 vCPUs (AMD EPYC), summing to 8.1 min.", "BoltzTraP2, band interpolation and Boltzmann transport (22 atoms, 12 bands, 389 irreducible k-points): 10 s on 4 vCPUs (AMD EPYC).", "Together these used 2.2 vCPU-hours."]}}